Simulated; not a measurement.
{"formula": "PdPtGe2", "space_group": "Pmn2_1", "property": "plasma frequency and Fermi velocity", "method": {"name": "r²SCAN", "program": "The DFT code and BoltzTraP2 26.3.1", "known_error": "In our tests on 28 metals, its plasma frequencies missed the measured ones by 13% in the median and were mostly too high, most of all in the magnets Fe and FeSn, at 1.7 and 2.6 times the measured."}, "notes": ["BoltzTraP2 interpolated the bands from 275 irreducible k-points. The sums over the Fermi surface are at 300 K, without spin–orbit coupling. The plasma frequency is Drude's, unscreened. All electrons are taken to have one mean free path λ, which isn't calculated. Correlations that make electrons heavier are left out."], "values": {"plasma_frequency_eV": 4.67, "rms_fermi_velocity_1e5_m_per_s": 7.36, "resistivity_times_mean_free_path_1e-16_ohm_m2": 17.3, "lowest_plasma_frequency_eV": 4.45, "highest_plasma_frequency_eV": 4.91, "resistivity_times_mean_free_path_along_best_axis_1e-16_ohm_m2": 16.1, "resistivity_times_mean_free_path_along_worst_axis_1e-16_ohm_m2": 20.5}, "structure": {"cell": {"a": 3.649, "b": 5.764, "c": 6.196}, "sites": [["Pd", "2a", 0, 0.2481, 0], ["Pt", "2a", 0, 0.7503, 0.1137], ["Ge", "2a", 0, 0.0652, 0.3898], ["Ge", "2a", 0, 0.5587, 0.7231]], "relaxed_in": "r²SCAN", "starting_structure": "a calculated one from the Open Quantum Materials Database"}, "ground_state": {"method": "r²SCAN", "program": "dft", "energy_above_hull_meV_per_atom": 0, "magnetic_order": "none"}, "notes_on_the_results": {"notes": ["The plasma frequency is 4.91 eV along a, 4.64 along b and 4.45 along c, with a root mean square of 4.67. On their own k-mesh, these sums have 0.25 states per eV and atom at the Fermi level.", "The resistivity times λ is 16.1 × 10⁻¹⁶ Ω m² along b, 16.1 along a and 20.5 along c, with a harmonic mean of 17.3."]}, "run_times": {"this_property": ["r²SCAN single point with band energies (8 atoms, 320 k-points, bands at 105 k-points): 29 s on 4 vCPUs (AMD EPYC).", "r²SCAN single point with band energies, 2 runs (8 atoms, 320 k-points): 17 s (bands at 275 k-points) and 18 s (bands at 320 k-points) on 16 vCPUs (AMD EPYC).", "BoltzTraP2, band interpolation and Boltzmann transport, 2 runs (8 atoms, 4 bands): 6 s (105 irreducible k-points) and 8 s (275 irreducible k-points) on 4 vCPUs (AMD EPYC).", "Together these used 12 vCPU-minutes."]}}